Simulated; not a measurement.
{"formula": "SrMoO4", "space_group": "P2_1/c", "property": "point defect", "of": {"defect": "Cl on O's site", "site": ["O", "4e", 0.3373, 0.6043, 0.0128]}, "method": {"name": "HSE06 supercell at one k-point, with the atoms held where r²SCAN left them after a search in PBEsol, and corrected for its size", "program": "VASP 6.6.1, with our DFT code for the band gap and the permittivities, and pydefect 0.10.1 for the correction"}, "notes": ["Each charge's spin was chosen at a k-point that splits degenerate levels, and in PBEsol unless another came close there, so a higher one may be the true one. Only the nearest neighbours are listed, so longer bonds may be left out.", "In such a compound of Mo, HSE06's gap may be too wide as well as too narrow, and the levels' depths err with it.", "The remaining notes are on the crystal's structure and ground state.", "In a wide-gap oxide of Ti, V, Nb, Ta, Mo or W, the gap in r²SCAN is typically 0 to 15% below the measured edge of absorption, by our tests."], "caution": "Some of these results are doubtful; see the notes after them.", "values": {"host_band_gap_eV": 5.74, "stable_charges": null, "transition_levels": [{"charges": "+1/0", "above_valence_band_eV": 3.88, "below_conduction_band_eV": 1.86}, {"charges": "0/-1", "above_valence_band_eV": null, "below_conduction_band_eV": null}]}, "structure": {"cell": {"a": 7.088, "b": 7.521, "c": 8.726, "beta": 126.66}, "sites": [["Sr", "4e", 0.1727, 0.1522, 0.2731], ["Mo", "4e", 0.3152, 0.6653, 0.1965], ["O", "4e", 0.1239, 0.6498, 0.6116], ["O", "4e", 0.1845, 0.0025, 0.7486], ["O", "4e", 0.3373, 0.6043, 0.0128], ["O", "4e", 0.392, 0.2188, 0.113]], "relaxed_in": "r²SCAN", "starting_structure": "a guess, made by putting other elements into another crystal's structure, and relaxing or resizing it with learned potentials"}, "ground_state": {"method": "r²SCAN", "program": "our DFT code", "energy_above_hull_meV_per_atom": 53, "magnetic_order": "none"}, "notes_on_the_results": {"notes": ["Charges from +1 to −3 were calculated, in a supercell of 72 atoms whose images lie 10.3 Å apart. There, at one mean-value k-point, away from Γ, VASP relaxed 20 defect structures with PBEsol, and then, with r²SCAN, the best at each charge that the defect held. A relaxation stops, often at its first step in the second functional, once it is predicted to gain under 4 meV more in the first or 8 meV in the second, and that gain is counted. One that runs out of steps may have up to 50 meV left. The size correction (after Kumagai and Oba) uses a static permittivity of 7.6 to 11.5 by axis. Of three sites it is on the one that is lowest at a charge of +1, by 0.15 and 0.42 eV in PBEsol. Its other charges were started only there, and on another site its levels may differ. Of the four sites that O has, only three were calculated.", "VASP then ran HSE06 on four of the defect's structures and on the perfect cell, with the atoms held. Those are the states that were stable in r²SCAN or might become so, and the hybrid hasn't tested any other charge. The valence-band top is the perfect cell's highest level, moved by r²SCAN's step from its k-point to the true top, and the gap of 5.7 eV is HSE06's by our DFT code.", "The study in r²SCAN has these doubts. A charge more negative than −1 would be unusual for this defect, and isn't counted. Its last electrons may be trapped on the host's atoms beside it. At a charge of −1, but for the move of the conduction-band bottom to HSE06's, electrons are bound hardly more deeply than in the perfect crystal, if at all, and may lie on the host. So that charge isn't counted. Whether a charge more negative than 0 is stable isn't known, since that turns on an energy that this method can't give. The hybrid ran only on its structures, so a level beside a charge of −1 and −2 isn't settled here either.", "As the Fermi level rises through the gap, the defect's charge seems to go from +1 to 0, then −1, then −2. (+1/0) lies 3.88 eV above the valence-band top and 1.86 eV below the conduction-band bottom. (0/−1) isn't settled, and came out 4.89 eV above the valence-band top and 0.86 eV below the conduction-band bottom. (−1/−2) isn't settled, and came out 5.42 eV above the valence-band top and 0.32 eV below the conduction-band bottom.", "Counting from the valence-band top, the study from r²SCAN's energies, in the same gap, has (+1/0) at 3.95 eV; (0/−1) at 4.89 eV; (−1/−2) at 5.44 eV. Not all of that study's levels are settled.", "At a charge of +1, it has 2 Mo at 2.53 to 3.19 Å, 4 O at 2.82 to 3.03 Å and 3 Sr at 2.86 to 3.19 Å, where O had 2 Mo at 1.76 to 3.18 Å, 2 Sr at 2.56 to 2.82 Å and 4 O at 2.76 to 2.95 Å, and one Mo atom has moved 0.9 Å away from the defect's site. At a charge of 0, with one unpaired electron and 79% of the atoms' spin on one Mo, it has 1 Mo at 2.48 Å, 3 Sr at 2.86 to 3.18 Å and 3 O at 2.92 to 2.95 Å, where O had 1 Mo at 1.76 Å, 2 Sr at 2.56 to 2.82 Å and 3 O at 2.76 to 2.89 Å, and one Mo atom has moved 0.8 Å away from the defect's site. At a charge of −1, with two unpaired electrons and 85% of the atoms' spin on two Mo, it has 1 Mo at 2.53 Å, 3 Sr at 2.84 to 3.09 Å and 3 O at 2.88 to 2.96 Å, where O had 1 Mo at 1.76 Å, 2 Sr at 2.56 to 2.82 Å and 3 O at 2.76 to 2.89 Å, and one Mo atom has moved 0.8 Å away from the defect's site. At a charge of −2, with one unpaired electron and 88% of the atoms' spin on two Mo, it has 1 Mo at 2.47 Å, 3 Sr at 2.86 to 3.02 Å and 3 O at 2.92 to 2.99 Å, where O had 1 Mo at 1.76 Å, 2 Sr at 2.56 to 2.82 Å and 3 O at 2.76 to 2.89 Å, and lies 0.3 Å off the site, and one Mo atom has moved 0.7 Å away from the defect's site.", "At a charge of −1, HSE06 leaves a force of 1.3 eV/Å, net of any in the perfect cell, on an atom, so that state might gain up to some tenths of an eV by relaxing.", "In r²SCAN another spin lay about as low at a charge of −1. The hybrid wasn't run with that spin, so such a charge may be more stable than it seems here.", "The remaining notes are on the crystal's structure and ground state.", "The crystal lies 53 meV per atom above another structure of this formula, one from the Materials Project in space group I4_1/a."], "on_the_method": {"known_error": "Twenty donors' levels were 0.13 eV from measured ones on average, but the eight deeper than 0.1 eV were 0.3 off and the worst 1.2."}}, "run_times": {"this_property": ["Our DFT code, r²SCAN single point (24 atoms, 30 k-points): 12 s on 4 vCPUs (AMD EPYC).", "Our DFT code, HSE06 single point with band energies (24 atoms, 20 k-points, bands at 5 k-points): 2.6 min on 16 vCPUs (AMD EPYC).", "Our DFT code, r²SCAN single point with band energies (24 atoms, 48 k-points, bands at 4 k-points): 15 s on 4 vCPUs (AMD EPYC).", "Our DFT code, r²SCAN DFPT Γ-point phonons, permittivity and Born charges with their ground state (24 atoms, 30 k-points, further k-points of its own for the field's response): 71 s on 16 vCPUs (AMD EPYC).", "pydefect, finite-size charge corrections, 24 runs: 2 to 3 s each on 4 vCPUs, summing to 55 s.", "Its runs, timed or not, include those on the perfect crystal, and the semilocal search for the defect's structures."]}}